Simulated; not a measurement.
{"material": "Ni(001) on NaF(001) (rock salt structure)", "family": "metal films on oxides and halides", "design": {"metal": "Ni(001)", "substrate": "NaF(001)"}, "interface": "Ni(001) on NaF(001) (rock salt structure)", "metal_structure": "fcc", "model": "A clean film on a clean face, at 0 K. It is strained to a common cell with at least six of its atoms to a layer, and never to a smaller one or a multiple of that, even where the two lattices match, so it usually meets the face at many different sites. The work of adhesion is the work to part them, or twice the metal's surface energy if that is less. The contact angle follows from it by the Young–Dupré equation.", "method": "r²SCAN+rVV10 with PAW at 450 eV, in the DFT code. The learned potential PET-MAD searched for the face's reconstruction and the film's placing, and DFT relaxed the lowest that it found, with the ceramic's lower half held and the film's outer layers rigid. There is no dipole correction. Each material's crystal and surface energy, and an insulator's band edges, were calculated once beforehand, and aren't among this design's timed runs.", "check_against_measurements": {"summary": "The work of adhesion was compared with published wetting, mostly read at second hand (Harding 1970, Ogino 1973, Li 1992, Gladkikh 2015, and others). Nearly all is of liquid drops, whose works were divided by 0.78, the median ratio of the liquids' measured tensions to the calculated surface energies. On 46 pairs, changes were 0.73 J/m² off, against 0.84 for predicting none, but changes of substrate alone were no better than predicting none, and Fe, Co and Ni on silica came out about 1 J/m² too low. So the least change is supported only for a change of metal. A single contact angle, fitted to all pairs, does better, at 0.60. Pairs that reacted in the laboratory were left out, though some are allowed here, such as Ti on MgO. The angle was not scored, and the height and the barrier are unchecked. Three pairs that were found later, on Y₂O₃ and BaTiO₃, were missed by 0.4 to 0.6 J/m², and leave those figures nearly as they are. Only 16 of the listed crystals were compared, so the rest are unchecked, as are films of Sb, Bi and compounds.", "properties": {"work of adhesion": {"bar": "missed, with an error in a change of 0.73 J/m² where at most 0.45 was allowed, and 73% of signs right where 80% were needed", "least_change_taken_as_resolved": "0.8 J/m²"}}, "failed": {"a work of adhesion's change between two substrates": "an error in a change of 0.68 J/m², against a bar of 0.45 and 0.60 for predicting no change"}}, "warnings": ["The pair was screened for reactions by a potential with no spin, which can miss this metal's."], "work_of_adhesion_J_per_m2": 0.46, "work_to_part_J_per_m2": 0.46, "work_to_part_before_sides_relax_J_per_m2": 0.77, "work_to_part_by_PET_MAD_J_per_m2": 0.21, "given_back_as_sides_relax_J_per_m2": {"film": 0.15, "ceramic": 0.16}, "contact_angle_degrees": 148, "metal_surface_energy_J_per_m2": 2.91, "ceramic_surface_energy_mean_of_both_faces_J_per_m2": 0.44, "first_layer_above_highest_ceramic_atom_angstrom": 2.32, "first_layer_to_nearest_ceramic_atom": {"Ni–F": {"least_angstrom": 2.1, "mean_angstrom": 2.98, "film_atoms": 9, "film_atoms_near_the_least": 2, "near_means_within_angstrom": 0.35}, "Ni–Na": {"least_angstrom": 2.87, "mean_angstrom": 3.06, "film_atoms": 9, "film_atoms_near_the_least": 8, "near_means_within_angstrom": 0.35}}, "in_the_top_angstrom_of_a_cell_of_the_bare_face": "1 F and 1 Na", "area_angstrom2": 52.2, "film_principal_strains": [-0.0172, -0.0172], "angle_as_laid_between_film_shortest_in_plane_bond_and_face_shortest_repeat_degrees": 26.6, "k_mesh": [4, 4, 1], "electron_barrier_with_HSE06_edges_eV": 3.42, "ceramic_HSE06_gap_on_its_mesh_eV": 8.73, "barrier_range_over_the_middle_atoms_eV": 0.45, "barrier_definition": "The bulk's HSE06 conduction edge, lined up on the electrostatic potential at the slab's middle atoms, less the slab's r²SCAN+rVV10 Fermi level. The range is the span of those atoms' line-ups. That span is between single sites of a thin, relaxed slab, and isn't the mean's error. In 173 test designs the innermost atoms alone moved the mean by at most about 0.25 eV.", "bulk_HSE06_and_r2SCAN_edges_seconds_on_16_CPUs": 4, "structure_relaxed_by_PET_MAD": {"cell_angstrom": [[3.232, 6.464, 0.0], [-6.464, 3.232, 0.0], [0.0, 0.0, 25.936]], "elements": ["F", "F", "F", "F", "F", "Na", "Na", "Na", "Na", "Na", "F", "F", "F", "F", "F", "Na", "Na", "Na", "Na", "Na", "F", "F", "F", "F", "F", "Na", "Na", "Na", "Na", "Na", "F", "F", "F", "F", "F", "Na", "Na", "Na", "Na", "Na", "Ni", "Ni", "Ni", "Ni", "Ni", "Ni", "Ni", "Ni", "Ni", "Ni", "Ni", "Ni", "Ni", "Ni", "Ni", "Ni", "Ni", "Ni", "Ni", "Ni", "Ni", "Ni", "Ni", "Ni", "Ni", "Ni", "Ni", "Ni", "Ni", "Ni", "Ni", "Ni", "Ni", "Ni", "Ni", "Ni"], "positions_angstrom": [[-1.614, 4.845, 5.5], [-1.614, 8.077, 5.5], [-4.846, 4.845, 5.5], [1.618, 4.845, 5.5], [-1.614, 1.613, 5.5], [-3.231, 3.228, 5.533], [-3.231, 6.46, 5.533], [-3.231, 9.692, 5.533], [0.001, 3.228, 5.533], [0.001, 6.46, 5.533], [-3.232, 3.232, 7.819], [-3.232, 6.464, 7.819], [0.0, 0.0, 7.819], [0.0, 3.232, 7.819], [0.0, 6.464, 7.819], [-1.616, 4.848, 7.819], [-1.616, 8.08, 7.819], [-4.848, 4.848, 7.819], [1.616, 4.848, 7.819], [-1.616, 1.616, 7.819], [-1.607, 4.901, 10.183], [-1.619, 8.036, 10.184], [-4.828, 4.866, 10.135], [1.619, 4.853, 10.18], [-1.632, 1.606, 10.135], [-3.231, 3.236, 10.109], [-3.245, 6.466, 10.086], [0.01, 0.008, 10.104], [-0.008, 3.232, 10.102], [0.017, 6.469, 10.082], [-3.228, 3.242, 12.353], [-3.201, 6.372, 12.915], [-0.039, -0.019, 12.347], [0.049, 3.266, 12.341], [-0.01, 6.576, 12.923], [-1.607, 4.786, 12.479], [-1.613, 8.154, 12.478], [-4.887, 4.82, 12.453], [1.622, 4.853, 12.511], [-1.567, 1.658, 12.45], [-3.208, 11.33, 15.263], [-1.031, 10.286, 15.246], [-5.385, 12.369, 15.246], [-4.244, 9.166, 15.25], [-2.092, 8.168, 15.285], [-6.452, 10.14, 14.978], [-2.173, 13.493, 15.256], [0.032, 12.517, 14.977], [-4.327, 14.489, 15.284], [-3.763, 12.921, 16.964], [-1.566, 11.89, 16.922], [0.542, 10.815, 16.932], [-4.854, 10.768, 16.92], [-2.658, 9.738, 16.964], [-0.498, 8.611, 16.932], [-5.912, 8.647, 16.925], [-3.74, 7.548, 16.924], [-1.595, 6.48, 16.888], [-3.21, 11.329, 18.702], [-1.055, 10.251, 18.702], [-5.365, 12.406, 18.702], [-4.287, 9.174, 18.702], [-2.133, 8.097, 18.702], [-6.442, 10.251, 18.702], [-2.133, 13.483, 18.702], [0.022, 12.406, 18.702], [-4.287, 14.56, 18.702], [-3.749, 12.945, 20.436], [-1.594, 11.867, 20.436], [0.561, 10.79, 20.436], [-4.826, 10.79, 20.436], [-2.671, 9.713, 20.436], [-0.517, 8.635, 20.436], [-5.903, 8.635, 20.436], [-3.749, 7.558, 20.436], [-1.594, 6.481, 20.436]]}, "structure_relaxed_by_DFT": {"cell_angstrom": [[3.232, 6.464, 0.0], [-6.464, 3.232, 0.0], [0.0, 0.0, 25.936]], "elements": ["F", "F", "F", "F", "F", "Na", "Na", "Na", "Na", "Na", "F", "F", "F", "F", "F", "Na", "Na", "Na", "Na", "Na", "F", "F", "F", "F", "F", "Na", "Na", "Na", "Na", "Na", "F", "F", "F", "F", "F", "Na", "Na", "Na", "Na", "Na", "Ni", "Ni", "Ni", "Ni", "Ni", "Ni", "Ni", "Ni", "Ni", "Ni", "Ni", "Ni", "Ni", "Ni", "Ni", "Ni", "Ni", "Ni", "Ni", "Ni", "Ni", "Ni", "Ni", "Ni", "Ni", "Ni", "Ni", "Ni", "Ni", "Ni", "Ni", "Ni", "Ni", "Ni", "Ni", "Ni"], "positions_angstrom": [[-1.614, 4.845, 5.5], [-1.614, 8.077, 5.5], [-4.846, 4.845, 5.5], [1.618, 4.845, 5.5], [-1.614, 1.613, 5.5], [-3.231, 3.228, 5.533], [-3.231, 6.46, 5.533], [-3.231, 9.692, 5.533], [0.001, 3.228, 5.533], [0.001, 6.46, 5.533], [-3.232, 3.232, 7.819], [-3.232, 6.464, 7.819], [0.0, 0.0, 7.819], [0.0, 3.232, 7.819], [0.0, 6.464, 7.819], [-1.616, 4.848, 7.819], [-1.616, 8.08, 7.819], [-4.848, 4.848, 7.819], [1.616, 4.848, 7.819], [-1.616, 1.616, 7.819], [-1.601, 4.901, 10.157], [-1.615, 8.033, 10.158], [-4.824, 4.863, 10.103], [1.623, 4.852, 10.146], [-1.627, 1.607, 10.104], [-3.225, 3.235, 10.089], [-3.241, 6.463, 10.111], [0.015, 0.006, 10.082], [-0.0, 3.232, 10.081], [0.024, 6.471, 10.106], [-3.219, 3.239, 12.28], [-3.202, 6.363, 12.849], [-0.039, -0.019, 12.272], [0.067, 3.265, 12.27], [0.018, 6.589, 12.874], [-1.593, 4.771, 12.469], [-1.611, 8.167, 12.469], [-4.885, 4.807, 12.432], [1.631, 4.855, 12.494], [-1.548, 1.672, 12.432], [-3.197, 11.335, 15.261], [-1.031, 10.275, 15.253], [-5.366, 12.393, 15.252], [-4.247, 9.173, 15.26], [-2.092, 8.144, 15.297], [-6.446, 10.179, 14.94], [-2.152, 13.496, 15.264], [0.041, 12.494, 14.93], [-4.31, 14.526, 15.296], [-3.75, 12.929, 16.963], [-1.548, 11.893, 16.92], [0.556, 10.819, 16.935], [-4.845, 10.777, 16.914], [-2.648, 9.741, 16.963], [-0.491, 8.615, 16.935], [-5.901, 8.651, 16.923], [-3.732, 7.556, 16.923], [-1.586, 6.486, 16.907], [-3.2, 11.334, 18.725], [-1.045, 10.257, 18.725], [-5.354, 12.412, 18.725], [-4.277, 9.18, 18.725], [-2.122, 8.102, 18.725], [-6.432, 10.257, 18.725], [-2.122, 13.489, 18.725], [0.032, 12.412, 18.725], [-4.277, 14.566, 18.725], [-3.738, 12.95, 20.458], [-1.584, 11.873, 20.458], [0.571, 10.796, 20.458], [-4.816, 10.796, 20.458], [-2.661, 9.718, 20.458], [-0.506, 8.641, 20.458], [-5.893, 8.641, 20.458], [-3.738, 7.564, 20.458], [-1.584, 6.486, 20.458]]}, "notes_on_the_results": {"warnings": ["The ceramic's top, from which the height is taken, is at its highest F, and 0.44 Å above the bare face's. Of the atoms in its outer 1 Å, 2 of 5 F have risen by 0.44 to 0.45 Å and 3 of 5 F have sunk by 0.13 Å. The rest have kept their heights within 0.1 Å."]}, "run_times": ["search of a film's placings with PET-MAD (76 atoms): 92 s on 16 vCPUs (AMD EPYC).", "r²SCAN+rVV10 relaxation of a slab, 5 runs (36 to 76 atoms): 39 to 839 s each on 16 vCPUs (AMD EPYC, Intel Xeon).", "r²SCAN+rVV10 levels of a slab (76 atoms): 106 s on 16 vCPUs (AMD EPYC)."]}